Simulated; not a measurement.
{"series": "The ions of Mo(cod)(CO)ₙ, in the gas", "what_changes": "the number of CO ligands, n", "about": "These values are gathered from the members' own records, and the series may have further members that aren't given here. A pair of members is compared in the methods that have both. The methods disagree on it if two put it in opposite orders, each by more than any stated margin, and it's otherwise too close to tell if one is within that margin. Signs are counted likewise. A percentage is null where the mean size is within the margin. Agreement between methods doesn't show that they're right.", "quantities": [{"quantity": "the vertical ionisation energy, in eV", "methods_and_checks": ["Single points in PySCF, in a triple-zeta basis with diffuse functions (quadruple zeta for CCSD(T)), on ωB97X-D3(BJ) structures, with a shared spin–orbit shift and, unless the value is vertical, zero-point energy. A member may never have been made. The check that follows covers only the members that are marked as within it. On 24 measured vertical ionisation energies of transition metals' compounds (d⁰ and d¹⁰ halides and oxides, metallocenes and two carbonyls), ωB97M-V is off by a mean of 0.22 eV (2.3%), which passes the limit of 5% that was set beforehand, as do its trends."], "members": [{"member": "Mo(cod)", "ωB97M-V": 6.17, "PBE0-D3(BJ)": 6.31, "r²SCAN-D4": 6.36, "B2GP-PLYP-D3(BJ)": 6.24}, {"member": "Mo(cod)(CO)", "ωB97M-V": 6.17, "PBE0-D3(BJ)": 6.12, "r²SCAN-D4": 6.1, "B2GP-PLYP-D3(BJ)": 6.31}, {"member": "Mo(cod)(CO)2", "ωB97M-V": 6.48, "PBE0-D3(BJ)": 6.56, "r²SCAN-D4": 6.59, "B2GP-PLYP-D3(BJ)": 6.75}, {"member": "Mo(cod)(CO)3", "ωB97M-V": 6.91, "PBE0-D3(BJ)": 7.12, "r²SCAN-D4": 7.2, "B2GP-PLYP-D3(BJ)": 7.3}, {"member": "Mo(cod)(CO)4", "ωB97M-V": 7.1, "PBE0-D3(BJ)": 7.3, "r²SCAN-D4": 7.39, "B2GP-PLYP-D3(BJ)": 7.47}], "agreement": {"margin": 0.05, "all methods": {"on_each_member's_sign": {"agree": 5, "disagree": 0}, "on_each_pair's_order": {"agree": 9, "disagree": 1}}, "PBE0-D3(BJ) against ωB97M-V": {"on_each_member's_sign": {"agree": 5, "disagree": 0}, "on_each_pair's_order": {"agree": 9, "disagree": 0, "too_close_to_tell": 1}, "mean_difference": 0.116, "mean_absolute_difference_as_percent_of_the_mean_size": 2.1, "mean_absolute_difference_in_changes_between_members_as_percent_of_their_mean_size": 24.6}, "r²SCAN-D4 against ωB97M-V": {"on_each_member's_sign": {"agree": 5, "disagree": 0}, "on_each_pair's_order": {"agree": 9, "disagree": 0, "too_close_to_tell": 1}, "mean_difference": 0.162, "mean_absolute_difference_as_percent_of_the_mean_size": 2.9, "mean_absolute_difference_in_changes_between_members_as_percent_of_their_mean_size": 34.6}, "B2GP-PLYP-D3(BJ) against ωB97M-V": {"on_each_member's_sign": {"agree": 5, "disagree": 0}, "on_each_pair's_order": {"agree": 9, "disagree": 0, "too_close_to_tell": 1}, "mean_difference": 0.248, "mean_absolute_difference_as_percent_of_the_mean_size": 3.8, "mean_absolute_difference_in_changes_between_members_as_percent_of_their_mean_size": 33.5}}}, {"quantity": "the adiabatic ionisation energy, in eV", "methods_and_checks": ["Single points in PySCF, in a triple-zeta basis with diffuse functions (quadruple zeta for CCSD(T)), on ωB97X-D3(BJ) structures, with a shared spin–orbit shift and, unless the value is vertical, zero-point energy. A member may never have been made. Each ion has the lowest form that any start reached. Other isomers weren't searched for, and may lie lower. The check that follows covers only the members that are marked as within it. On 23 measured adiabatic ionisation energies of transition metals' compounds (small oxides, carbonyls, Cp compounds and three monofluorides), ωB97M-V is off by a mean of 0.22 eV (2.9%), which passes the limit of 5% that was set beforehand, as do its trends."], "members": [{"member": "Mo(cod)", "note": "The methods disagree on the spin of Mo(cod)⁺: the doublet is lower in B2GP-PLYP-D3(BJ), by up to 0.03 eV. The relaxed Mo(cod)⁺ is taken as the quartet in every method.", "ωB97M-V": 6.06, "PBE0-D3(BJ)": 6.16, "r²SCAN-D4": 6.26, "B2GP-PLYP-D3(BJ)": 6.25}, {"member": "Mo(cod)(CO)", "ωB97M-V": 5.73, "PBE0-D3(BJ)": 5.75, "r²SCAN-D4": 5.81, "B2GP-PLYP-D3(BJ)": 5.96}, {"member": "Mo(cod)(CO)2", "ωB97M-V": 6.2, "PBE0-D3(BJ)": 6.36, "r²SCAN-D4": 6.43, "B2GP-PLYP-D3(BJ)": 6.57}, {"member": "Mo(cod)(CO)3", "note": "ωB97M-V lies 0.32 eV outside the other functionals' range for this value, so the main value is unsure. In smaller compounds of transition metals where it did so, CCSD(T) usually lay towards the others.", "ωB97M-V": 6.59, "PBE0-D3(BJ)": 6.91, "r²SCAN-D4": 7.06, "B2GP-PLYP-D3(BJ)": 7.1}, {"member": "Mo(cod)(CO)4", "note": "ωB97M-V lies 0.32 eV outside the other functionals' range for this value, so the main value is unsure. In smaller compounds of transition metals where it did so, CCSD(T) usually lay towards the others.", "ωB97M-V": 6.79, "PBE0-D3(BJ)": 7.1, "r²SCAN-D4": 7.24, "B2GP-PLYP-D3(BJ)": 7.28}], "agreement": {"margin": 0.05, "all methods": {"on_each_member's_sign": {"agree": 5, "disagree": 0}, "on_each_pair's_order": {"agree": 10, "disagree": 0}}, "PBE0-D3(BJ) against ωB97M-V": {"on_each_member's_sign": {"agree": 5, "disagree": 0}, "on_each_pair's_order": {"agree": 10, "disagree": 0}, "mean_difference": 0.182, "mean_absolute_difference_as_percent_of_the_mean_size": 2.9, "mean_absolute_difference_in_changes_between_members_as_percent_of_their_mean_size": 30.6}, "r²SCAN-D4 against ωB97M-V": {"on_each_member's_sign": {"agree": 5, "disagree": 0}, "on_each_pair's_order": {"agree": 10, "disagree": 0}, "mean_difference": 0.286, "mean_absolute_difference_as_percent_of_the_mean_size": 4.6, "mean_absolute_difference_in_changes_between_members_as_percent_of_their_mean_size": 38.9}, "B2GP-PLYP-D3(BJ) against ωB97M-V": {"on_each_member's_sign": {"agree": 5, "disagree": 0}, "on_each_pair's_order": {"agree": 10, "disagree": 0}, "mean_difference": 0.358, "mean_absolute_difference_as_percent_of_the_mean_size": 5.7, "mean_absolute_difference_in_changes_between_members_as_percent_of_their_mean_size": 34.0}}}, {"quantity": "the adiabatic electron affinity, in eV", "methods_and_checks": ["Single points in PySCF, in a triple-zeta basis with diffuse functions (quadruple zeta for CCSD(T)), on ωB97X-D3(BJ) structures, with a shared spin–orbit shift and, unless the value is vertical, zero-point energy. A member may never have been made. Each ion has the lowest form that any start reached. Other isomers weren't searched for, and may lie lower. The check that follows covers only the members that are marked as within it. On 36 measured adiabatic electron affinities of transition metals' compounds (mostly oxides and carbonyls, with only two halides), ωB97M-V is off by a mean of 0.20 eV (9.8%), which passes the limit of 12% that was set beforehand, as do its trends."], "members": [{"member": "Mo(cod)", "note": "The methods disagree on the spin of Mo(cod)⁻: the quartet is lower in PBE0-D3(BJ) and B2GP-PLYP-D3(BJ), by up to 0.04 eV. The relaxed Mo(cod)⁻ is taken as the doublet in every method. In ωB97M-V, Mo(cod)⁻ is a mixture of spins (⟨S²⟩ is 1.46, against 0.75 for a pure doublet), and no energy is corrected for that.", "ωB97M-V": 0.5, "PBE0-D3(BJ)": 0.49, "r²SCAN-D4": 0.54, "B2GP-PLYP-D3(BJ)": 0.47}, {"member": "Mo(cod)(CO)", "note": "In the reference determinant of B2GP-PLYP-D3(BJ), Mo(cod)(CO)⁻ is a mixture of spins (⟨S²⟩ is 1.05, against 0.75 for a pure doublet), which makes B2GP-PLYP-D3(BJ) less sure.", "ωB97M-V": 0.88, "PBE0-D3(BJ)": 0.92, "r²SCAN-D4": 1.02, "B2GP-PLYP-D3(BJ)": 0.73}, {"member": "Mo(cod)(CO)2", "ωB97M-V": 1.05, "PBE0-D3(BJ)": 1.12, "r²SCAN-D4": 1.2, "B2GP-PLYP-D3(BJ)": 1.08}, {"member": "Mo(cod)(CO)3", "ωB97M-V": 1.33, "PBE0-D3(BJ)": 1.44, "r²SCAN-D4": 1.51, "B2GP-PLYP-D3(BJ)": 1.45}, {"member": "Mo(cod)(CO)4", "ωB97M-V": 0.05, "PBE0-D3(BJ)": 0.24, "r²SCAN-D4": 0.4, "B2GP-PLYP-D3(BJ)": 0.09}], "agreement": {"margin": 0.05, "all methods": {"on_each_member's_sign": {"agree": 4, "disagree": 0, "too_close_to_tell": 1}, "on_each_pair's_order": {"agree": 10, "disagree": 0}}, "PBE0-D3(BJ) against ωB97M-V": {"on_each_member's_sign": {"agree": 4, "disagree": 0, "too_close_to_tell": 1}, "on_each_pair's_order": {"agree": 10, "disagree": 0}, "mean_difference": 0.08, "mean_absolute_difference_as_percent_of_the_mean_size": 11.0, "mean_absolute_difference_in_changes_between_members_as_percent_of_their_mean_size": 15.1}, "r²SCAN-D4 against ωB97M-V": {"on_each_member's_sign": {"agree": 4, "disagree": 0, "too_close_to_tell": 1}, "on_each_pair's_order": {"agree": 10, "disagree": 0}, "mean_difference": 0.172, "mean_absolute_difference_as_percent_of_the_mean_size": 22.6, "mean_absolute_difference_in_changes_between_members_as_percent_of_their_mean_size": 21.2}, "B2GP-PLYP-D3(BJ) against ωB97M-V": {"on_each_member's_sign": {"agree": 4, "disagree": 0, "too_close_to_tell": 1}, "on_each_pair's_order": {"agree": 10, "disagree": 0}, "mean_difference": 0.002, "mean_absolute_difference_as_percent_of_the_mean_size": 9.7, "mean_absolute_difference_in_changes_between_members_as_percent_of_their_mean_size": 19.6}}}, {"quantity": "the peak of the total cross section for ionisation by electrons, in Å²", "methods_and_checks": ["The binary-encounter-Bethe (BEB) model, on PySCF's Hartree–Fock orbitals with its threshold moved to DFT's ionisation energy, or on G₀W₀'s levels from ωB97X-D3(BJ). Both have core potentials beyond Ne. On 1 measured peak cross section of a transition metal's compound, BEB on Hartree–Fock's levels is off by 0.30 Å² (2.0%), but that is too few to judge."], "members": [{"member": "Mo(cod)", "BEB on Hartree–Fock's levels": 27.2, "BEB on G₀W₀'s levels": 31.8}, {"member": "Mo(cod)(CO)", "BEB on Hartree–Fock's levels": 28.8, "BEB on G₀W₀'s levels": 33.2}, {"member": "Mo(cod)(CO)2", "BEB on Hartree–Fock's levels": 30.4, "BEB on G₀W₀'s levels": 35.4}, {"member": "Mo(cod)(CO)3", "BEB on Hartree–Fock's levels": 31.9, "BEB on G₀W₀'s levels": 37.4}, {"member": "Mo(cod)(CO)4", "BEB on Hartree–Fock's levels": 33.8, "BEB on G₀W₀'s levels": 39.9}], "agreement": {"BEB on G₀W₀'s levels against BEB on Hartree–Fock's levels": {"on_each_member's_sign": {"agree": 5, "disagree": 0}, "on_each_pair's_order": {"agree": 10, "disagree": 0}, "mean_difference": 5.12, "mean_absolute_difference_as_percent_of_the_mean_size": 16.8, "mean_absolute_difference_in_changes_between_members_as_percent_of_their_mean_size": 26.4}}}, {"quantity": "the mean static electronic polarisability, in Å³", "methods_and_checks": ["ωB97M-V without its VV10 term, in PySCF, with all electrons in x2c-TZVPPall and diffuse functions. The polarisability is the electronic part alone, from the dipole in small static fields. The check that follows covers only the members that are marked as within it. On 16 measured polarisabilities (of hydrides, halides, three metallocenes and OsO4), ωB97M-V is off by a mean of 0.31 Å³ (3.6%), which passes the limit of 6% that was set beforehand, as do its trends."], "members": [{"member": "Mo(cod)", "ωB97M-V": 20.1}, {"member": "Mo(cod)(CO)", "ωB97M-V": 22.4}, {"member": "Mo(cod)(CO)2", "ωB97M-V": 24.6}, {"member": "Mo(cod)(CO)3", "ωB97M-V": 27.3}, {"member": "Mo(cod)(CO)4", "ωB97M-V": 28.7}]}]}